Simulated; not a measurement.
{"material": "amorphous SiO₂/largely crystalline HfO₂ with an oxide layer of 75% Y and 25% Lu", "family": "dipole layers between amorphous silica and largely crystalline hafnia", "design": {"dopant": "Y", "codopant": "Lu", "share": 25}, "added_cations_1e14_per_cm2": {"Lu": 1.81, "Y": 5.44}, "method": "Learned potentials made this structure. NEP89 quenched the two films, and PET-MAD relaxed them, and then, with every mass set to 25 u, melted the middle of the stack at 5000 K, held it at 3200 K for 4.5 ps, cooled it to 1400 K in 9 ps and then to 100 K, and relaxed it. r²SCAN at 500 eV (PAW, Γ point, dipole correction) then relaxed it for up to 12 steps, towards 0.12 eV/Å. Atoms tagged 0 stayed where the potentials put them, and those tagged 2 moved as one body. The undoped stacks' and crystalline oxides' values were calculated beforehand in the DFT code, with the same PAW files. A threshold shift is the vacuum step of a blank, which is the same stack with a layer of HfO₂, less this stack's.", "check_against_measurements": "This method missed its check: for six elements, differences between mean shifts were 0.32 V off, where 0.25 was allowed and predicting no change gives 0.44. That supports a large change's direction, and not its size. The other quantities are unchecked. No measured shift was compared for Lu. Measured with Y alone, in other stacks: −0.14 V for 0.1 nm of its oxide, and −0.22 V for 0.7 nm (Zheng et al., IEEE Transactions on Electron Devices, 2022).", "limits": "There is no silicon channel, gate metal or fixed charge, and the layer was put at the interface by hand. The potentials have no explicit long-range electrostatics. PET-MAD's energies favour large dipoles more than r²SCAN's do, so it probably exaggerates differences between layers. The slab's free faces can set its gap. The melt's height is fixed by an assumed volume for each oxide, which the added thickness mostly repeats.", "note": "This is one small glass. Its step scatters from glass to glass by 0.6 to 1.2 V, depending on the layer, so only the mean of many is a prediction. A state's shares are as the DFT code divides it among the atoms, and another division would give other shares.", "zero_of_the_shifts": "The blank only adds HfO₂ to HfO₂, which should shift nothing, yet its vacuum step lies 0.26 ± 0.05 V from that of the stack with no layer, for an unknown cause. So the zero of these shifts is unsure by about that much, and those from the blank were mostly more negative than the measured ones.", "threshold_shift_of_all_cells_V": {"mean": -0.288, "standard_error": 0.077, "cells": 128, "mean_from_the_stack_with_no_layer": -0.024}, "r2SCAN": {"vacuum_step_hafnia_less_silica_eV": -2.024, "slab_gap_eV": 4.182, "highest_filled_state_shares": {"O": 0.92, "Si": 0.01, "Hf": 0.01, "Y": 0.02, "Lu": 0.05}, "lowest_empty_state_shares": {"O": 0.39, "Si": 0.0, "Hf": 0.61, "Y": 0.0, "Lu": 0.0}, "threshold_shift_V": 0.097, "largest_force_left_eV_per_angstrom": 0.044, "dopants": {"Lu": {"effective_coordination_number": 5.04, "oxygen_bond_angstrom": 2.206, "share_of_its_oxygens_on_Si": 0.45, "share_of_its_oxygens_on_Hf": 0.55}, "Y": {"effective_coordination_number": 5.09, "oxygen_bond_angstrom": 2.259, "share_of_its_oxygens_on_Si": 0.54, "share_of_its_oxygens_on_Hf": 0.46}}, "Si_O_Si_bridges": 41, "oxygens_on_one_Si": 14, "O_O_bonds": 0}, "structure_from_the_learned_potentials": {"cell_angstrom": [10.5, 10.5, 29.0], "elements": "O O O O Si O O Si Si Si O O Si O O O O Si Si O O O O O Si Si O Si O O O O O Si Si Si O Si Si Si Si O O O O O O Si O O O O O O O O O O Si Si Si O O Si O O Si O O O Si O O O O O Hf O O Hf O O O O Hf O O O O O O O Hf O Hf O Hf O O Hf O O Hf Hf Hf Hf O Hf Hf O O Hf O O Hf O O O O O O Hf Hf O Hf O O O O O Hf Hf Hf O O Hf O Hf O O Hf O O O O O Y Y Lu Y O O O O O O Y Lu O Y O Y O O", "tags": "10110100000110001001000101100101011111111000110110010101111011101001000121111222212212211111221112221112111221121212212121112112121222221221122211111111111111111111", "positions_angstrom": [[2.107, 6.52, 10.56], [8.428, 9.501, 7.354], [1.319, 2.523, 9.479], [8.217, 8.125, 12.528], [6.46, 1.243, 5.877], [6.868, 8.756, 14.849], [7.334, 5.438, 5.594], [0.918, 10.482, 6.391], [5.293, 10.36, 8.122], [8.407, 6.592, 6.053], [3.147, 2.494, 5.96], [8.629, 1.149, 16.144], [7.188, 7.956, 11.223], [2.041, 4.934, 5.93], [6.105, 4.55, 7.844], [6.341, 0.931, 7.47], [5.047, 10.253, 9.686], [0.314, 2.493, 8.204], [7.405, 8.448, 8.049], [1.828, 10.004, 9.833], [0.814, 1.424, 7.114], [8.409, 8.034, 5.222], [5.873, 8.886, 7.661], [4.908, 5.224, 10.084], [0.693, 5.272, 6.798], [5.028, 10.144, 11.283], [5.442, 1.139, 11.774], [3.574, 0.929, 6.006], [9.287, 2.164, 8.597], [5.235, 2.656, 9.487], [3.861, 0.274, 7.481], [0.883, 9.468, 12.207], [2.281, 0.068, 5.493], [0.46, 9.438, 9.136], [10.193, 4.903, 11.786], [7.887, 7.747, 14.116], [7.255, 6.238, 14.324], [0.832, 6.517, 9.596], [9.017, 1.27, 9.979], [9.512, 2.524, 15.993], [2.064, 10.177, 11.398], [7.872, 6.982, 7.545], [10.147, 10.115, 5.443], [5.003, 0.852, 5.207], [5.948, 8.893, 11.729], [0.086, 7.953, 9.613], [0.218, 3.897, 7.463], [6.147, 2.241, 10.772], [3.236, 3.499, 11.2], [9.927, 5.966, 6.027], [1.153, 6.205, 8.026], [6.892, 6.37, 11.225], [7.592, 0.254, 5.217], [1.917, 1.301, 11.788], [3.555, 4.084, 7.971], [7.414, 1.41, 10.192], [8.76, 3.978, 16.226], [6.418, 3.648, 11.555], [1.874, 2.751, 10.969], [6.264, 4.364, 6.212], [5.828, 5.17, 11.443], [9.688, 10.343, 9.533], [10.228, 5.469, 10.268], [4.898, 4.13, 8.884], [9.657, 1.57, 11.414], [6.743, 2.852, 5.762], [3.355, 4.049, 6.345], [0.866, 3.71, 11.878], [0.94, 9.397, 7.595], [4.732, 4.597, 5.657], [8.635, 9.6, 5.744], [7.549, 8.427, 9.707], [4.581, 9.597, 21.977], [3.161, 9.63, 18.29], [0.696, 7.742, 19.358], [5.649, 2.651, 18.02], [6.963, 2.658, 19.701], [7.35, 0.85, 23.737], [2.052, 9.595, 21.771], [0.81, 2.597, 23.359], [7.349, 7.853, 23.749], [5.896, 7.832, 19.962], [7.349, 4.346, 23.743], [4.906, 4.351, 23.786], [4.449, 0.95, 18.378], [4.906, 7.845, 23.788], [4.585, 2.599, 21.972], [8.409, 7.882, 20.143], [8.517, 0.643, 20.096], [8.472, 4.471, 20.099], [3.217, 4.354, 20.093], [0.641, 1.013, 19.69], [6.054, 2.598, 23.366], [9.828, 9.596, 21.98], [2.325, 6.201, 16.3], [3.924, 7.784, 16.35], [4.504, 4.368, 18.27], [4.907, 0.849, 23.788], [7.3, 6.106, 21.788], [6.053, 9.597, 23.369], [0.536, 5.594, 17.1], [0.092, 2.436, 17.245], [9.589, 0.798, 18.305], [0.804, 6.098, 23.362], [1.891, 2.624, 19.684], [1.687, 9.628, 19.621], [8.538, 6.137, 18.08], [3.466, 7.847, 22.257], [6.049, 6.098, 23.369], [0.669, 4.324, 19.511], [4.503, 0.461, 16.381], [8.713, 7.849, 22.27], [3.123, 2.609, 18.135], [7.299, 9.599, 21.784], [7.153, 6.174, 19.628], [4.583, 6.099, 21.969], [10.162, 4.351, 23.79], [5.96, 0.847, 19.788], [2.103, 7.85, 23.735], [3.148, 7.836, 20.136], [9.829, 6.101, 21.976], [1.761, 6.091, 19.757], [7.157, 9.504, 19.679], [3.165, 0.885, 20.118], [3.469, 4.348, 22.254], [3.05, 6.135, 18.241], [8.464, 2.597, 18.437], [2.056, 2.6, 21.771], [5.926, 4.413, 19.807], [2.103, 4.344, 23.728], [4.493, 7.84, 18.482], [3.471, 0.848, 22.254], [8.717, 4.349, 22.269], [10.162, 0.849, 23.788], [9.832, 2.601, 21.976], [0.808, 9.595, 23.361], [8.841, 4.445, 12.46], [8.72, 0.848, 22.266], [2.102, 0.845, 23.725], [0.549, 9.871, 17.821], [9.542, 4.387, 18.209], [2.053, 6.104, 21.775], [10.16, 7.846, 23.793], [7.305, 2.603, 21.782], [3.555, 9.755, 11.852], [8.332, 9.634, 17.891], [9.947, 7.853, 17.484], [5.047, 6.342, 14.895], [2.554, 9.727, 16.211], [0.17, 1.085, 13.234], [5.661, 6.17, 18.041], [0.329, 5.944, 12.937], [10.12, 2.762, 14.518], [1.229, 10.212, 14.64], [9.345, 7.559, 14.866], [4.904, 5.555, 12.736], [6.706, 10.321, 16.287], [9.136, 5.092, 14.4], [4.038, 4.916, 16.212], [2.729, 5.378, 12.202], [2.686, 6.462, 14.263], [0.83, 8.047, 13.879], [1.269, 7.918, 16.095], [5.751, 9.482, 18.078]]}, "structure_after_r2SCAN": {"cell_angstrom": [10.5, 10.5, 29.0], "elements": "O O O O Si O O Si Si Si O O Si O O O O Si Si O O O O O Si Si O Si O O O O O Si Si Si O Si Si Si Si O O O O O O Si O O O O O O O O O O Si Si Si O O Si O O Si O O O Si O O O O O Hf O O Hf O O O O Hf O O O O O O O Hf O Hf O Hf O O Hf O O Hf Hf Hf Hf O Hf Hf O O Hf O O Hf O O O O O O Hf Hf O Hf O O O O O Hf Hf Hf O O Hf O Hf O O Hf O O O O O Y Y Lu Y O O O O O O Y Lu O Y O Y O O", "tags": "10110100000110001001000101100101011111111000110110010101111011101001000121111222212212211111221112221112111221121212212121112112121222221221122211111111111111111111", "positions_angstrom": [[2.187, 6.604, 10.477], [8.428, 9.501, 7.354], [1.335, 2.552, 9.451], [8.33, 8.276, 12.374], [6.46, 1.243, 5.877], [7.119, 9.244, 14.594], [7.334, 5.438, 5.594], [0.918, 10.482, 6.391], [5.293, 10.36, 8.122], [8.407, 6.592, 6.053], [3.147, 2.494, 5.96], [8.956, 1.355, 15.788], [7.23, 7.998, 11.174], [2.041, 4.934, 5.93], [6.105, 4.55, 7.844], [6.341, 0.931, 7.47], [5.051, 10.28, 9.691], [0.314, 2.493, 8.204], [7.405, 8.448, 8.049], [1.903, 10.071, 9.765], [0.814, 1.424, 7.114], [8.409, 8.034, 5.222], [5.873, 8.886, 7.661], [4.982, 5.251, 10.07], [0.693, 5.272, 6.798], [5.052, 10.158, 11.281], [5.487, 1.15, 11.787], [3.574, 0.929, 6.006], [9.287, 2.164, 8.597], [5.254, 2.657, 9.486], [3.861, 0.274, 7.481], [0.847, 9.621, 12.056], [2.281, 0.068, 5.493], [0.503, 9.477, 9.141], [10.285, 5.005, 11.813], [8.032, 8.085, 13.984], [7.401, 6.615, 14.33], [0.862, 6.565, 9.578], [9.036, 1.289, 9.978], [9.78, 2.763, 15.747], [2.099, 10.294, 11.326], [7.872, 6.982, 7.545], [10.147, 10.115, 5.443], [5.003, 0.852, 5.207], [5.944, 8.874, 11.715], [0.125, 8.0, 9.628], [0.218, 3.897, 7.463], [6.191, 2.236, 10.746], [3.293, 3.574, 11.087], [9.927, 5.966, 6.027], [1.153, 6.205, 8.026], [6.998, 6.402, 11.194], [7.592, 0.254, 5.217], [1.984, 1.401, 11.727], [3.555, 4.084, 7.971], [7.428, 1.357, 10.183], [8.806, 4.079, 15.932], [6.542, 3.653, 11.488], [1.919, 2.841, 10.91], [6.264, 4.364, 6.212], [5.954, 5.18, 11.394], [9.74, 10.377, 9.562], [10.275, 5.532, 10.281], [4.898, 4.13, 8.884], [9.661, 1.688, 11.395], [6.743, 2.852, 5.762], [3.355, 4.049, 6.345], [0.937, 3.799, 11.831], [0.94, 9.397, 7.595], [4.732, 4.597, 5.657], [8.635, 9.6, 5.744], [7.568, 8.485, 9.68], [4.609, 9.904, 21.64], [3.176, 9.931, 17.862], [0.736, 7.981, 19.006], [5.684, 2.945, 17.708], [6.971, 2.956, 19.385], [7.378, 1.157, 23.4], [2.08, 9.902, 21.434], [0.838, 2.904, 23.022], [7.378, 8.16, 23.412], [5.935, 8.108, 19.601], [7.378, 4.653, 23.406], [4.935, 4.658, 23.449], [4.492, 1.237, 18.05], [4.934, 8.152, 23.451], [4.613, 2.906, 21.635], [8.442, 8.184, 19.791], [8.526, 0.956, 19.804], [8.514, 4.76, 19.755], [3.245, 4.649, 19.762], [0.68, 1.31, 19.455], [6.083, 2.905, 23.029], [9.856, 9.903, 21.643], [2.316, 6.341, 15.95], [4.208, 8.069, 15.985], [4.526, 4.636, 17.968], [4.936, 1.156, 23.451], [7.329, 6.413, 21.451], [6.082, 9.904, 23.032], [0.445, 5.7, 16.334], [0.198, 2.754, 17.135], [9.64, 1.092, 18.08], [0.833, 6.405, 23.025], [1.895, 2.927, 19.323], [1.743, 9.913, 19.266], [8.614, 6.416, 17.713], [3.495, 8.154, 21.92], [6.077, 6.405, 23.032], [0.737, 4.698, 19.066], [4.666, 0.814, 16.028], [8.742, 8.156, 21.933], [3.162, 2.898, 17.815], [7.328, 9.906, 21.447], [7.208, 6.472, 19.271], [4.612, 6.406, 21.632], [10.19, 4.658, 23.453], [5.974, 1.147, 19.476], [2.131, 8.158, 23.398], [3.198, 8.16, 19.777], [9.858, 6.408, 21.639], [1.84, 6.417, 19.448], [7.17, 9.803, 19.35], [3.194, 1.163, 19.76], [3.498, 4.656, 21.917], [3.057, 6.437, 17.87], [8.449, 2.863, 18.11], [2.085, 2.907, 21.434], [5.966, 4.728, 19.491], [2.131, 4.651, 23.391], [4.562, 8.13, 18.104], [3.5, 1.155, 21.917], [8.746, 4.656, 21.932], [10.191, 1.156, 23.452], [9.86, 2.908, 21.639], [0.836, 9.902, 23.024], [8.956, 4.648, 12.587], [8.748, 1.156, 21.929], [2.131, 1.152, 23.388], [0.49, 10.13, 17.648], [9.547, 4.634, 17.887], [2.082, 6.411, 21.438], [10.189, 8.153, 23.456], [7.333, 2.91, 21.445], [3.56, 9.81, 11.853], [8.335, 9.988, 17.593], [9.99, 8.22, 17.142], [5.191, 6.483, 14.756], [3.003, 9.901, 15.726], [0.224, 1.241, 13.185], [5.719, 6.44, 17.678], [0.508, 6.088, 12.868], [10.614, 3.019, 14.42], [1.468, 10.371, 14.4], [9.508, 7.946, 14.715], [5.04, 5.55, 12.693], [6.854, 10.766, 15.991], [9.364, 5.496, 14.456], [4.053, 5.085, 15.958], [2.859, 5.466, 12.078], [2.843, 6.732, 14.021], [1.0, 8.228, 13.668], [1.475, 8.157, 15.939], [5.774, 9.81, 17.761]]}, "run_times": ["melt and quench of 2 cells with the learned potential PET-MAD, 64 runs (164 atoms): 2,551 to 5,134 s each on 4 vCPUs (AMD EPYC, Intel Xeon).", "r²SCAN relaxation, 128 runs (164 atoms): 140 to 786 s each on 16 vCPUs (AMD EPYC, Intel Xeon).", "HSE06 single point, 4 runs (164 atoms): 558 to 772 s each on 16 vCPUs (AMD EPYC)."]}